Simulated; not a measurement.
{"formula": "Sr2Pd4AgIn3", "space_group": "P-4m2", "property": "relaxed structure and formation energy", "method": {"name": "r²SCAN", "program": "dft", "known_error": "On alloys and other crystals with few anions or none in our tests, it missed measured formation enthalpies by 0.05 eV per atom and volumes by 1.5% on average. Its competing phases and elements may have used any of our builds. Put on one zero, their energies agreed within 0.13 meV per atom in nine of ten, but about one magnetic run in fifty ended in another state."}, "notes": ["A learned potential took the relaxation's first steps, and DFT finished it. No distortion of lower symmetry was looked for, except any that an order of spins or orbitals brings, so the crystal may be unstable against one.", "The hull is built from a list of measured and predicted phases of these elements, in the same method. Most of those were relaxed by a learned potential and then loosely by DFT, which in a few left the potential's cell as it was.", "In our tests the cohesive energies of 22 transition metals missed by 0.4 eV per atom on average, and a compound carries its elements' errors in proportion.", "The states at the Fermi level are averaged over about 0.1 eV.", "A label such as Pd1 counts that element's sites, in the structure's order.", "The formation energy is relative to fcc Sr (ferromagnetic in r²SCAN, unlike the real metal; the moments lower that metal by about 8 meV per Sr atom), fcc Pd (ferromagnetic in r²SCAN, unlike the real metal; the moments lower that metal by about 10 meV per Pd atom), fcc Ag and tetragonal In.", "Our list of phases has no other structure of this formula, so none was compared."], "values": {"formation_energy_eV_per_atom": -0.594, "energy_above_hull_meV_per_atom": 59, "cohesive_energy_eV_per_atom": 3.6, "band_gap_eV": 0.0, "states_at_fermi_level_per_eV_per_atom": 0.46, "unenhanced_sommerfeld_coefficient_mJ_per_K2_per_mol_of_atoms": 1.09, "density_g_per_cm3": 7.59, "volume_Å3_per_atom": 23.05, "magnetic_order": "none", "dimensions_of_bonding": 3, "is_polar": false, "nearest_neighbours_Å": {"Pd–In": 2.63, "Pd–Ag": 2.73, "Sr–Pd": 3.5}, "neighbours": {"Sr": "8 Pd (4 at 3.50 and 4 at 3.54 Å), 6 In (4 at 3.54 and 2 at 3.57 Å) and 2 Ag at 3.57 Å", "Pd1 and Pd2": "4 In at 2.66 Å, 4 Pd at 3.27 Å and 4 Sr at 3.54 Å", "Pd3": "3 In (1 at 2.63 and 2 at 2.73 Å), 2 Ag at 2.73 Å and 4 Sr at 3.50 Å", "Ag": "4 Pd at 2.73 Å, 4 In at 3.27 Å and 4 Sr at 3.57 Å [distorted cuboctahedron]", "In1": "4 Pd at 2.73 Å, 4 Ag at 3.27 Å and 4 Sr at 3.57 Å [distorted cuboctahedron]", "In2": "5 Pd (1 at 2.63 and 4 at 2.66 Å) and 4 Sr at 3.54 Å"}, "lowest_mixture_of_other_formulas": [{"formula": "SrPd3In2", "space_group": "P6mm", "share_of_atoms": 0.66, "formation_energy_eV_per_atom": -0.719, "structure_is_from": "our own calculations"}, {"formula": "SrPdIn", "space_group": "Pnma", "share_of_atoms": 0.18, "formation_energy_eV_per_atom": -0.72, "structure_is_from": "the Materials Project"}, {"formula": "SrAg5", "space_group": "P6/mmm", "share_of_atoms": 0.12, "formation_energy_eV_per_atom": -0.181, "structure_is_from": "the Materials Project"}, {"formula": "SrPdIn2", "space_group": "Cmcm", "share_of_atoms": 0.04, "formation_energy_eV_per_atom": -0.697, "structure_is_from": "the Materials Project"}], "energy_above_that_mixture_meV_per_atom": 59}, "structure": {"cell": {"a": 4.618, "c": 10.809}, "sites": [["Sr", "2g", 0, 0.5, 0.2484], ["Pd", "1a", 0, 0, 0], ["Pd", "1b", 0.5, 0.5, 0], ["Pd", "2g", 0, 0.5, 0.6345], ["Ag", "1c", 0.5, 0.5, 0.5], ["In", "1d", 0, 0, 0.5], ["In", "2g", 0, 0.5, 0.8777]], "relaxed_in": "r²SCAN", "before_relaxation": {"source": "a calculated one from the Alexandria database", "space_group": "P-4m2", "cell": {"a": 4.573, "c": 11.263}, "sites": [["Sr", "2g", 0, 0.5, 0.2528], ["Pd", "1a", 0, 0, 0], ["Pd", "1b", 0.5, 0.5, 0], ["Pd", "2g", 0, 0.5, 0.6391], ["Ag", "1c", 0.5, 0.5, 0.5], ["In", "1d", 0, 0, 0.5], ["In", "2g", 0, 0.5, 0.8743]]}}, "notes_on_the_results": {"notes": ["No lower state came from starting with parallel or opposed spins."]}, "run_times": {"relaxation_and_ground_state": ["The learned potential PET-MAD, first guess at the structure, which DFT may not use (10 atoms): 8 s on 4 vCPUs (AMD EPYC).", "r²SCAN single point, 10 runs (10 atoms): from 20 s (144 k-points, light settings) to 48 s (384 k-points) on 4 vCPUs (Intel Xeon), summing to 5.2 min.", "r²SCAN single point, 2 runs (20 atoms, 72 k-points, spin-polarised, light settings): 29 to 52 s each on 16 vCPUs (Intel Xeon).", "r²SCAN relaxation (10 atoms, 192 k-points, 5 steps): 11 s on 16 vCPUs (Intel Xeon).", "r²SCAN single point with band energies (10 atoms, 196 k-points, bands at 111 k-points): 23 s on 16 vCPUs (Intel Xeon).", "Together these used 52 vCPU-minutes."]}}